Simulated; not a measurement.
{"formula": "MgAg2Zn2", "space_group": "C2/m", "property": "electric field gradients and quadrupole couplings", "method": {"name": "r²SCAN", "program": "dft", "known_error": "In our tests on 74 crystals, 83 quadrupole couplings of various elements lay typically 10% from the measured ones, and within 25% four times in five, though small ones can be far off."}, "notes": ["The gradients are for atoms at rest. Vzz is the tensor's principal value of largest size. A coupling is the size of eQVzz/h, for the isotope's tabulated quadrupole moment Q (Stone, IAEA, INDC(NDS)-0833, 2021)."], "caution": "Some of these results are doubtful; see the notes after them.", "structure": {"cell": {"a": 8.663, "b": 4.144, "c": 6.156, "beta": 132.92}, "sites": [["Mg", "2a", 0, 0, 0], ["Ag", "4i", 0.4146, 0, 0.2052], ["Zn", "4i", 0.1931, 0, 0.6052]], "relaxed_in": "r²SCAN", "starting_structure": "a calculated one from the Alexandria database"}, "values": {"sites": {"Mg": {"Vzz_1e21_V_per_m2": 0.84, "asymmetry": 0.44, "isotope": "25Mg", "quadrupole_coupling_size_MHz": 4.05, "highest_NQR_line_MHz": 1.17}, "Ag": {"Vzz_1e21_V_per_m2": -2.47, "asymmetry": 0.63}, "Zn": {"Vzz_1e21_V_per_m2": -1.2, "asymmetry": 0.1, "Vzz_axis": "at 17° to its shortest bond (to Zn)", "isotope": "67Zn", "quadrupole_coupling_size_MHz": 3.53, "highest_NQR_line_MHz": 1.06}}}, "ground_state": {"method": "r²SCAN", "program": "dft", "energy_above_hull_meV_per_atom": 36, "magnetic_order": "none"}, "notes_on_the_results": {"notes": ["At Mg and Ag, a coarser mesh of k-points may change the gradient by up to a quarter, or by 0.04 × 10²¹ V/m² where it is small."]}, "run_times": {"this_property": ["r²SCAN single point with electric field gradients, 2 runs (5 atoms): 15 s (2,376 k-points) and 20 s (5,324 k-points) on 16 vCPUs (AMD EPYC)."]}}